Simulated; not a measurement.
{"reaction": "GeCl3(OtBu) → GeCl2(OtBu) + Cl", "what": "Loss of Cl from (tert-butoxy)trichlorogermane as a radical, in the gas", "ligands": {"OtBu": "tert-butoxo"}, "about": "Each species is calculated as one uncharged molecule in vacuum, in its lowest form found, whatever its form in a real solid, liquid or vapour. Molecules are chosen to fill series, and some have never been made.", "series": ["Loss of Cl from MCl3(OtBu) as a radical, in the gas", "Loss of X from Ge(OtBu)X3 as a radical, in the gas", "Loss of Cl from GeCl3Z as a radical, in the gas"], "method": {"program": "The DFT code, in Gaussian basis sets, with all electrons and scalar relativity (X2C).", "structures": "Shapes, conformers and spins were searched with the learned potential OrbMol-v2. The lowest few of each spin were then relaxed in PBE0-D3(BJ), which also gave the harmonic vibrations. That used x2c-TZVPPall on C and H, and the energies' basis on other atoms.", "energies": "Single points on those structures, each with a search for lower electronic states, in x2c-TZVPPall (quadruple zeta from K on) with added diffuse functions, and with no counterpoise correction. Open shells are unrestricted, and so is a singlet where that lowers it. Each species has the spin that is lowest in ωB97M-V, which is the main method. ωB97M(2) is a double hybrid.", "CCSD(T)": "On restricted Hartree–Fock orbitals, in x2c-TZVPPall, plus MP2's change on going to x2c-QZVPPall with added diffuse functions. Hf to Hg instead have cc-pwCVTZ-PP and cc-pwCVQZ-PP, with core potentials. The valence is correlated, with any shells just under it, and the rest is frozen. It isn't extrapolated to a complete basis.", "thermal_terms": "An ideal gas at 1 bar, of rigid rotors with PBE0-D3(BJ)'s unscaled harmonic vibrations. The entropy of modes under about 100 cm⁻¹ is damped by Grimme's formula. Only one conformer counts, so entropies and free energies of floppy molecules are rough. All the methods share these terms, and the spin–orbit shift.", "charges_and_bond_orders": "Intrinsic charges and spin populations come from the DFT code's own form of intrinsic atomic orbitals, and bond orders are Wiberg–Mayer indices in similar orbitals.", "spin_orbit_coupling": "Only degenerate radicals' first-order lowering is counted, from their PBE0 orbitals, or for a free atom from the DFT code's built-in PBE atom."}, "check_against_measurements": "On 36 measured main-group bond enthalpies (nearly all to H, halogens or alkyls, and none of them to Ga or In), ωB97M-V is off by a mean of 10 kJ/mol (3.1%), and passes the marks that were set beforehand. Its changes between like molecules are 18% off, and 40 of the 40 clear ones have the right sign. The other methods' mean errors are PBE0-D3(BJ) 4.7% on 39, r²SCAN-D4 5.4% on 39, ωB97M(2) 3.3%, CCSD(T) 3.3% on 38. Cases that the two ωB97M functionals were probably fitted to don't count for those.", "check_of_the_search": "Of 139 random reactions that were searched again, with 2.5 times the effort and other random starts, 0 of 263 species and 2 of 32 saddles came out over 4 kJ/mol lower. The largest fall in a barrier was 41 kJ/mol (13%). The reaction enthalpies moved by a mean of 0.1 kJ/mol (0.04%). That leaves out 1 whose repeat hadn't ended.", "products_less_reactants": {"enthalpy_at_298_K_kJ_per_mol": {"ωB97M-V": 376.4, "PBE0-D3(BJ)": 370.3, "r²SCAN-D4": 366.3, "ωB97M(2)": 382.0, "CCSD(T)": 379.7}, "agreement": "The 5 values agree on its sign. They span 16 kJ/mol, or 4% of ωB97M-V's.", "its_parts_kJ_per_mol": {"ωB97M-V electronic energy": 383.3, "spin–orbit shift": -3.7, "PBE0-D3(BJ) zero-point energy": -5.9, "heating to 298 K": 2.7}, "PBE0-D3(BJ)_entropy_at_298_K_J_per_mol_K": 145, "ωB97M-V_Gibbs_energy_at_1_bar_kJ_per_mol": {"298 K": 333, "500 K": 304, "700 K": 275}, "D3(BJ)_dispersion's_part_of_PBE0's_value_kJ_per_mol": 8.9}, "the_broken_bond_in_PBE0-D3(BJ)": {"ligand": "Cl", "distances_Å": {"Ge–Cl": 2.13}, "bond_order": 0.85, "relaxed_force_constant_N_per_m": 254, "ligand's_intrinsic_charge_e": -0.29, "ligand's_Bader_charge_e": -0.53, "electronic_energy_to_part_the_unrelaxed_fragments_kJ_per_mol": 383, "their_relaxation_afterwards_kJ_per_mol": {"the rest": -7, "the ligand": 0}}, "ceilings_on_the_rate": {"method": "A rough ceiling, as no path was searched: the equilibrium constant, times the rate at which the two products would rejoin if every collision of hard spheres 5 Å across did so, and at most kT/h. A barrier to rejoining, a change of spin or the need to line up makes the real rate lower, perhaps by powers of ten. It's the forward rate alone, in the high-pressure limit, so a small molecule at a reactor's pressure can be far slower, and a surface far faster. The rates aren't checked against measurements, and an error of 10 kJ/mol changes one 8-fold at 300 °C. The methods share their entropies, whose error can be tenfold too, and isn't in the spread.", "200 °C": {"log10_of_the_rate_per_s": {"ωB97M-V": -24.1, "PBE0-D3(BJ)": -23.5, "r²SCAN-D4": -23.0, "ωB97M(2)": -24.8, "CCSD(T)": -24.5}, "spread_across_methods_in_powers_of_ten": 1.7, "in_ωB97M-V": {"set_by": "the products' parting", "ΔH_kJ_per_mol": 377, "log10_of_the_prefactor_of_exp(−ΔH/RT)_per_s": 17.4}}, "300 °C": {"log10_of_the_rate_per_s": {"ωB97M-V": -16.9, "PBE0-D3(BJ)": -16.4, "r²SCAN-D4": -16.0, "ωB97M(2)": -17.4, "CCSD(T)": -17.2}, "spread_across_methods_in_powers_of_ten": 1.4, "in_ωB97M-V": {"set_by": "the products' parting", "ΔH_kJ_per_mol": 377, "log10_of_the_prefactor_of_exp(−ΔH/RT)_per_s": 17.4}}, "400 °C": {"log10_of_the_rate_per_s": {"ωB97M-V": -11.9, "PBE0-D3(BJ)": -11.4, "r²SCAN-D4": -11.1, "ωB97M(2)": -12.3, "CCSD(T)": -12.1}, "spread_across_methods_in_powers_of_ten": 1.2, "in_ωB97M-V": {"set_by": "the products' parting", "ΔH_kJ_per_mol": 376, "log10_of_the_prefactor_of_exp(−ΔH/RT)_per_s": 17.4}}}, "species": [{"species": "GeCl3(OtBu)", "name": "(tert-butoxy)trichlorogermane", "formula": "C4H9Cl3GeO", "spin": "singlet", "starts_relaxed": {"by the learned potential": 24, "by DFT, until clearly higher": 3}, "in_PBE0-D3(BJ)": {"bonds_to_the_centre": [{"ligand": "Cl", "count": 1, "distances_Å": {"Ge–Cl": 2.113}, "bond_order": 0.91, "relaxed_force_constant_N_per_m": 276, "ligand's_intrinsic_charge_e": -0.27}, {"ligand": "Cl", "count": 2, "distances_Å": {"Ge–Cl": 2.126}, "bond_order": 0.87, "relaxed_force_constant_N_per_m": 258, "ligand's_intrinsic_charge_e": -0.29}, {"ligand": "OtBu", "count": 1, "distances_Å": {"Ge–O": 1.729}, "bond_order": 0.84, "relaxed_force_constant_N_per_m": 431, "ligand's_intrinsic_charge_e": -0.34}], "angles_degrees": {"Cl–Ge–Cl": [107, 108, 109], "Cl–Ge–O": [105, 112, 114]}, "centre's_charge_e": {"intrinsic": 1.19, "Bader": 2.13}, "dipole_moment_D": 2.62, "highest_filled_level_eV": -8.64, "orbital_gap_eV": 6.88, "zero_point_energy_kJ_per_mol": 342.8, "entropy_at_298_K_J_per_mol_K": 470, "strongest_harmonic_infrared_bands_[cm⁻¹,km/mol]": [[438, 89], [453, 85], [986, 230], [1207, 135], [3145, 66]], "atoms_Å": "Ge 0.000 0.000 0.000; Cl 1.943 -0.384 0.736; Cl -0.110 2.043 -0.579; Cl -0.326 -1.179 -1.744; C -3.148 0.386 0.292; C -2.493 -0.561 1.281; C -2.943 -0.250 2.697; C -2.778 -2.010 0.929; O -1.058 -0.372 1.316; H -2.823 0.183 -0.732; H -4.231 0.258 0.320; H -2.919 1.424 0.534; H -2.442 -0.909 3.406; H -4.021 -0.392 2.790; H -2.703 0.782 2.954; H -2.260 -2.674 1.622; H -2.450 -2.241 -0.085; H -3.850 -2.210 0.994"}}, {"species": "GeCl2(OtBu)", "name": "(tert-butoxo)dichlorogermanium", "formula": "C4H9Cl2GeO", "spin": "doublet", "⟨S²⟩_in_ωB97M-V": 0.754, "starts_relaxed": {"by the learned potential": 32, "by DFT, until clearly higher": 3}, "in_PBE0-D3(BJ)": {"bonds_to_the_centre": [{"ligand": "Cl", "count": 1, "distances_Å": {"Ge–Cl": 2.153}, "bond_order": 0.95, "relaxed_force_constant_N_per_m": 226, "ligand's_intrinsic_charge_e": -0.28}, {"ligand": "Cl", "count": 1, "distances_Å": {"Ge–Cl": 2.181}, "bond_order": 0.89, "relaxed_force_constant_N_per_m": 199, "ligand's_intrinsic_charge_e": -0.31}, {"ligand": "OtBu", "count": 1, "distances_Å": {"Ge–O": 1.758}, "bond_order": 0.91, "relaxed_force_constant_N_per_m": 360, "ligand's_intrinsic_charge_e": -0.32}], "angles_degrees": {"Cl–Ge–Cl": [108], "Cl–Ge–O": [103, 112]}, "centre's_charge_e": {"intrinsic": 0.9, "Bader": 1.59}, "centre's_intrinsic_spin_population": 0.58, "dipole_moment_D": 3.13, "highest_filled_level_eV": -7.02, "orbital_gap_eV": 3.0, "zero_point_energy_kJ_per_mol": 336.8, "entropy_at_298_K_J_per_mol_K": 449, "strongest_harmonic_infrared_bands_[cm⁻¹,km/mol]": [[409, 91], [967, 162], [1206, 128], [1393, 48], [3142, 73]], "atoms_Å": "Ge 0.000 0.000 0.000; Cl -0.470 -2.101 0.019; Cl 0.996 0.488 1.877; C 1.962 1.250 -3.260; C 1.834 1.328 -1.749; C 3.198 1.253 -1.082; C 1.096 2.594 -1.341; O 1.087 0.155 -1.374; H 2.558 2.084 -3.635; H 2.448 0.317 -3.549; H 0.978 1.285 -3.729; H 3.698 0.324 -1.356; H 3.103 1.289 0.003; H 3.822 2.090 -1.403; H 1.640 3.476 -1.684; H 0.099 2.617 -1.785; H 1.007 2.666 -0.254"}}, {"species": "Cl", "name": "chlorine atom", "formula": "Cl", "smiles": "[Cl]", "spin": "doublet", "⟨S²⟩_in_ωB97M-V": 0.752}], "run_times": ["search over shapes, conformers and spins, with the learned potential OrbMol-v2, 2 runs (17 to 18 atoms): 101 to 114 s each on 4 vCPUs (AMD EPYC).", "PBE0-D3(BJ) relaxations and vibrations, in the DFT code, 2 runs (17 to 18 atoms): 335 to 1,075 s each on 8 vCPUs (AMD EPYC, Intel Xeon).", "single points in four functionals, with PBE0's charges and bond orders, in the DFT code, 2 runs (17 to 18 atoms): 92 to 158 s each on 8 vCPUs (AMD EPYC).", "PBE0-D3(BJ) relaxations and vibrations, in the DFT code (1 atoms): 5 s on 4 vCPUs (Intel Xeon).", "single points in four functionals, with PBE0's charges and bond orders, in the DFT code (1 atoms): 7 s on 4 vCPUs (Intel Xeon).", "CCSD(T) in a triple-zeta basis, and MP2 in a quadruple-zeta one, in the DFT code (18 atoms): 385 s on 32 vCPUs (AMD EPYC).", "CCSD(T) in a triple-zeta basis, and MP2 in a quadruple-zeta one, in the DFT code (17 atoms): 34 s on one H200.", "CCSD(T) in a triple-zeta basis, and MP2 in a quadruple-zeta one, in the DFT code (1 atoms): 4 s on 4 vCPUs (AMD EPYC).", "PBE0-D3(BJ) single points of the two unrelaxed fragments, in the DFT code (17 atoms): 16 s on 4 vCPUs (AMD EPYC)."]}